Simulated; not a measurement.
{"formula": "MgVRh4Ga2", "space_group": "P4/mmm", "property": "magnetic ground state among collinear orders", "method": {"name": "r²SCAN", "program": "dft", "known_error": "On metals of V to Ni other than oxides and halides in our tests, it told rightly whether a magnet has a net moment or is an antiferromagnet in 82 of 96, made strong magnets' net moments 14% too large on average, and gave moments to 13 of 22 that have no magnetic order. Its competing phases and elements may have used any of our builds. Put on one zero, their energies agreed within 0.13 meV per atom in nine of ten, but about one magnetic run in fifty ended in another state."}, "notes": ["The moments are spins alone, and a site's is that within a sphere whose radius is about 0.4 of its atom's shortest bond.", "Plain r²SCAN's moments in the antiferromagnetic metals that we tested were about right where the measured ones are large, but 1 to 2 μB too high where those are about 2 μB or less. Plain r²SCAN also gives moments, small or large, to many metals that have no magnetic order."], "caution": "Some of these results are doubtful; see the notes after them.", "structure": {"cell": {"a": 4.276, "c": 6.016}, "sites": [["Mg", "1a", 0, 0, 0], ["V", "1d", 0.5, 0.5, 0.5], ["Rh", "4i", 0, 0.5, 0.2562], ["Ga", "1b", 0, 0, 0.5], ["Ga", "1c", 0.5, 0.5, 0]], "relaxed_in": "r²SCAN", "starting_structure": "a calculated one from the Open Quantum Materials Database"}, "values": {"magnetic_order": "antiferromagnetic", "kind_of_order_is_decided_in_this_method": true, "net_moment_μB_per_formula_unit": 0.0, "site_moments_μB": {"V": [1.17, -1.17]}, "list_of_orders": [{"order": "the ground state's order (spins opposed in all of the V–V pairs at 4.27 Å, all at 6.02 Å and none at 6.04 Å)", "energy_meV_per_magnetic_atom": -21}, {"order": "spins opposed in none of the V–V pairs at 4.27 Å, all at 6.02 Å and none at 6.04 Å", "energy_meV_per_magnetic_atom": -11.8}, {"order": "spins opposed in half of the V–V pairs at 4.27 Å, all at 6.02 Å and all at 6.04 Å", "energy_meV_per_magnetic_atom": -10.1}, {"order": "spins opposed in all of the V–V pairs at 4.27 Å, none at 6.02 Å and none at 6.04 Å", "energy_meV_per_magnetic_atom": -0.3}, {"order": "parallel spins", "energy_meV_per_magnetic_atom": 0}]}, "ground_state": {"method": "r²SCAN", "program": "dft", "energy_above_hull_meV_per_atom": 0}, "notes_on_the_results": {"notes": ["By their coarse meshes of k-points, the list's energies can be several meV off.", "Spins are opposed in all of the V–V pairs at 4.28 Å and in all at 6.02 Å. The spins form alternating (111) layers, 2.7 Å apart.", "This is the lowest state found from seven collinear starts. The list's distances and energies, per V, are from rougher runs with fewer k-points, on the structure relaxed from parallel spins. With the two compared states relaxed and with the full k-points, this state lies 19.5 meV per V below parallel spins. The list leaves out further states, from +0.8 up."]}}